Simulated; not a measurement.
{"formula": "RuIrZnGe", "space_group": "F-43m", "property": "Bader charges", "method": {"name": "r²SCAN, with Bader's analysis of the density", "program": "our DFT code", "known_error": "In our tests on over 100 crystals, our DFT code's and VASP's mean charges of an element differed by 0.01 e in the median, and by about 0.3 e at most, in perchlorates, where our DFT code's match a calculation with all the electrons."}, "notes": ["A Bader charge is not an oxidation state: in a salt it's usually smaller, and in an alloy it also counts how the atoms share the space.", "Our own script averages the atoms' charges, and gives any maximum of the density on a bond between two like atoms of a non-metal or metalloid to those atoms.", "Electrons between the atoms, as in an electride, count as an atom's unless the density has a maximum there.", "The values leave out spin–orbit coupling."], "structure": {"cell": {"a": 5.996}, "sites": [["Ru", "4a", 0, 0, 0], ["Ir", "4b", 0.5, 0.5, 0.5], ["Zn", "4c", 0.25, 0.25, 0.25], ["Ge", "4d", 0.75, 0.75, 0.75]], "relaxed_in": "r²SCAN", "starting_structure": "a calculated one from the Alexandria database"}, "values": {"mean_charges_e": {"Ru": -0.28, "Ir": -0.87, "Zn": 0.59, "Ge": 0.56}, "mean_basin_volumes_Å3": {"Ru": 15.1, "Ir": 17.7, "Zn": 9.5, "Ge": 11.6}}, "ground_state": {"method": "r²SCAN", "program": "our DFT code", "energy_above_hull_meV_per_atom": 19, "magnetic_order": "none"}, "run_times": {"this_property": ["Our DFT code, r²SCAN single point with Bader charges (4 atoms, 16×16×16 k-mesh): 16 s on 4 vCPUs (AMD EPYC)."]}}